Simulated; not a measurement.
{"material": "amorphous Al₀.₈Sn₀.₂O₁.₆ on 4H-SiC", "family": "amorphous insulators on GaN and silicon carbide", "design": {"channel": "4H-SiC", "host": "Al", "guest": "Sn", "share": 0.2, "nitrogen": 0}, "what": "one periodic stack of amorphous Al₀.₈Sn₀.₂O₁.₆ and 4H-SiC(0001), with two interfaces", "formula": "Al36Sn9C120H24O84Si120", "method": "Quenched from the melt with the learned potential PET-MAD, and partly relaxed in r²SCAN with the channel's inner planes held. The barriers use this stack's line-up, HSE06 edges for the channel, and dielectric-dependent PBE0 edges for the vibrating glass. The channel is two mirrored halves, whose backs are capped with hydrogen and face each other across a gap.", "check_against_measurements": {"summary": "Barriers for holes were compared with 18 photoemission values from three groups, mostly of simple oxides on GaN. A change of insulator within one group's values was 0.63 eV off, against 1.03 eV for predicting no change, but among the metal oxides alone it was hardly better than predicting no change. Barriers for electrons failed the same check (1.6 eV off, no better than no change), and oxynitrides, the interface's own dipole and the other properties are unchecked.", "properties": {"barrier for holes": {"bar": "missed, with an error in a change of 0.63 eV, where 0.5 was allowed and predicting no change gives 1.03", "least_change_taken_as_resolved": "0.65 eV"}}, "failed": {"barrier for electrons": "an error in a change of 1.63 eV, against a bar of 0.50 and 1.60 for predicting no change"}}, "known_limit": "Against 12 measured cases on GaN and SiC, ten of this method's conduction edges were within about 0.8 eV, as often high as low. MgO's was about 3 eV too low, and that of an oxide of Al and Ti 1.5 eV too high. So a change in the barrier for electrons between insulators was no better than predicting none.", "caveats": ["By our own rule, a cell is partly crystallised if its cations' strongest Bragg peak is over half a perfect crystal's. Glassy ones have 0.15 to 0.4 of it, and some lie between.", "The hybrid's gaps of these glasses can miss those of real films by about 2 eV either way. Silica's is 9.9 eV against a measured 8.9 (Afanas'ev and Stesmans, 2000), and MgO's barriers on GaN are 2.3 eV for holes and 0.1 for electrons, against a measured 1.2 and 2.8 (Supardan and colleagues, 2019)."], "against_photoemission": "This very pair wasn't compared. In the check's Al₂O₃ on 4H-SiC, the insulator's conduction edge over the channel's valence edge is 0.82 eV below one group's measured value, and the barrier for holes is 0.71 eV above one group's measured value. This design may miss by another amount.", "quench_ps": 13.8, "partly_crystallised": false, "strongest_bragg_peak_of_the_cations": 0.226, "barriers_ev": {"electrons": -0.856, "holes": 3.205}, "r2scan_gap_at_one_k_point_ev": 0.659, "largest_force_left_ev_angstrom": 0.066, "structure_from_learned_potential": {"lattice_angstrom": [[9.228, 5.328, 0.0], [-9.228, 5.328, 0.0], [0.0, 0.0, 46.118]], "sites_fractional": [["Si", 0.9991, 0.5104, 0.5965], ["Si", 0.1634, 0.8356, 0.5942], ["Si", 0.9987, 0.003, 0.5938], ["Si", 0.1656, 0.3366, 0.595], ["Si", 0.3303, 0.6683, 0.5948], ["Si", 0.3305, 0.1689, 0.5943], ["Si", 0.4983, 0.4977, 0.5957], ["Si", 0.6659, 0.8354, 0.5938], ["Si", 0.4974, 0.9976, 0.5961], ["Si", 0.6678, 0.3412, 0.596], ["Si", 0.831, 0.6701, 0.5936], ["Si", 0.8276, 0.1655, 0.5964], ["C", 0.1655, 0.6704, 0.5801], ["C", 0.3326, 0.001, 0.5813], ["C", 0.1642, 0.1686, 0.5798], ["C", 0.334, 0.5027, 0.5809], ["C", 0.4993, 0.8348, 0.5803], ["C", 0.4982, 0.3335, 0.5804], ["C", 0.6629, 0.6664, 0.5806], ["C", 0.8326, 0.0023, 0.58], ["C", 0.6623, 0.1685, 0.582], ["C", 0.8328, 0.5045, 0.5802], ["C", 0.998, 0.8354, 0.5798], ["C", 0.9963, 0.3372, 0.5827], ["Si", 0.1661, 0.6669, 0.54], ["Si", 0.3337, 0.0002, 0.5403], ["Si", 0.1661, 0.167, 0.5398], ["Si", 0.3338, 0.5005, 0.5403], ["Si", 0.4999, 0.8337, 0.54], ["Si", 0.4998, 0.3333, 0.5402], ["Si", 0.6655, 0.666, 0.54], ["Si", 0.8334, 0.0008, 0.5398], ["Si", 0.6656, 0.167, 0.5409], ["Si", 0.8334, 0.5006, 0.5401], ["Si", 0.9996, 0.8333, 0.5396], ["Si", 0.9989, 0.3341, 0.5411], ["C", 0.1667, 0.5, 0.5261], ["C", 0.3333, 0.8333, 0.5261], ["C", 0.1667, 1.0, 0.5261], ["C", 0.3333, 0.3333, 0.5261], ["C", 0.5, 0.6667, 0.5261], ["C", 0.5, 0.1667, 0.5261], ["C", 0.6667, 0.5, 0.5261], ["C", 0.8333, 0.8333, 0.5261], ["C", 0.6667, 1.0, 0.5261], ["C", 0.8333, 0.3333, 0.5261], ["C", 0.0, 0.6667, 0.5261], ["C", 0.0, 0.1667, 0.5261], ["Si", 0.1667, 0.5, 0.485], ["Si", 0.3333, 0.8333, 0.485], ["Si", 0.1667, 1.0, 0.485], ["Si", 0.3333, 0.3333, 0.485], ["Si", 0.5, 0.6667, 0.485], ["Si", 0.5, 0.1667, 0.485], ["Si", 0.6667, 0.5, 0.485], ["Si", 0.8333, 0.8333, 0.485], ["Si", 0.6667, 1.0, 0.485], ["Si", 0.8333, 0.3333, 0.485], ["Si", 0.0, 0.6667, 0.485], ["Si", 0.0, 0.1667, 0.485], ["C", 0.1667, 0.6667, 0.4714], ["C", 0.3333, 0.0, 0.4714], ["C", 0.1667, 0.1667, 0.4714], ["C", 0.3333, 0.5, 0.4714], ["C", 0.5, 0.8333, 0.4714], ["C", 0.5, 0.3333, 0.4714], ["C", 0.6667, 0.6667, 0.4714], ["C", 0.8333, 0.0, 0.4714], ["C", 0.6667, 0.1667, 0.4714], ["C", 0.8333, 0.5, 0.4714], ["C", 0.0, 0.8333, 0.4714], ["C", 0.0, 0.3333, 0.4714], ["Si", 0.1667, 0.6667, 0.4304], ["Si", 0.3333, 0.0, 0.4304], ["Si", 0.1667, 0.1667, 0.4304], ["Si", 0.3333, 0.5, 0.4304], ["Si", 0.5, 0.8333, 0.4304], ["Si", 0.5, 0.3333, 0.4304], ["Si", 0.6667, 0.6667, 0.4304], ["Si", 0.8333, 0.0, 0.4304], ["Si", 0.6667, 0.1667, 0.4304], ["Si", 0.8333, 0.5, 0.4304], ["Si", 0.0, 0.8333, 0.4304], ["Si", 0.0, 0.3333, 0.4304], ["C", 1.0, 0.5, 0.4169], ["C", 0.1667, 0.8333, 0.4169], ["C", 0.0, 0.0, 0.4169], ["C", 0.1667, 0.3333, 0.4169], ["C", 0.3333, 0.6667, 0.4169], ["C", 0.3333, 0.1667, 0.4169], ["C", 0.5, 0.5, 0.4169], ["C", 0.6667, 0.8333, 0.4169], ["C", 0.5, 1.0, 0.4169], ["C", 0.6667, 0.3333, 0.4169], ["C", 0.8333, 0.6667, 0.4169], ["C", 0.8333, 0.1667, 0.4169], ["Si", 1.0, 0.5, 0.3758], ["Si", 0.1667, 0.8333, 0.3758], ["Si", 0.0, 0.0, 0.3758], ["Si", 0.1667, 0.3333, 0.3758], ["Si", 0.3333, 0.6667, 0.3758], ["Si", 0.3333, 0.1667, 0.3758], ["Si", 0.5, 0.5, 0.3758], ["Si", 0.6667, 0.8333, 0.3758], ["Si", 0.5, 1.0, 0.3758], ["Si", 0.6667, 0.3333, 0.3758], ["Si", 0.8333, 0.6667, 0.3758], ["Si", 0.8333, 0.1667, 0.3758], ["C", 0.1667, 0.6667, 0.3622], ["C", 0.3333, 0.0, 0.3622], ["C", 0.1667, 0.1667, 0.3622], ["C", 0.3333, 0.5, 0.3622], ["C", 0.5, 0.8333, 0.3622], ["C", 0.5, 0.3333, 0.3622], ["C", 0.6667, 0.6667, 0.3622], ["C", 0.8333, 0.0, 0.3622], ["C", 0.6667, 0.1667, 0.3622], ["C", 0.8333, 0.5, 0.3622], ["C", 0.0, 0.8333, 0.3622], ["C", 0.0, 0.3333, 0.3622], ["H", 0.1667, 0.6667, 0.339], ["H", 0.3333, 0.0, 0.339], ["H", 0.1667, 0.1667, 0.339], ["H", 0.3333, 0.5, 0.339], ["H", 0.5, 0.8333, 0.339], ["H", 0.5, 0.3333, 0.339], ["H", 0.6667, 0.6667, 0.339], ["H", 0.8333, 0.0, 0.339], ["H", 0.6667, 0.1667, 0.339], ["H", 0.8333, 0.5, 0.339], ["H", 0.0, 0.8333, 0.339], ["H", 0.0, 0.3333, 0.339], ["Si", 0.0024, 0.5034, 0.0003], ["Si", 0.165, 0.838, 0.9992], ["Si", 0.9989, 0.0022, 0.9996], ["Si", 0.1641, 0.3347, 0.0014], ["Si", 0.3339, 0.6701, 0.0005], ["Si", 0.3297, 0.167, 0.9988], ["Si", 0.4935, 0.501, 0.9971], ["Si", 0.6663, 0.8429, 0.9991], ["Si", 0.5006, 0.003, 0.001], ["Si", 0.6643, 0.3323, 0.9983], ["Si", 0.8349, 0.6661, 0.9983], ["Si", 0.8344, 0.1727, 0.0015], ["C", 0.1671, 0.6724, 0.0135], ["C", 0.333, 0.0029, 0.0135], ["C", 0.1665, 0.1684, 0.014], ["C", 0.3311, 0.5014, 0.0141], ["C", 0.4987, 0.8366, 0.0146], ["C", 0.498, 0.3355, 0.0119], ["C", 0.6651, 0.6692, 0.0111], ["C", 0.8348, 0.0046, 0.014], ["C", 0.6655, 0.1681, 0.0144], ["C", 0.8313, 0.4986, 0.0133], ["C", 0.9985, 0.8352, 0.0135], ["C", 0.0007, 0.3367, 0.0153], ["Si", 0.1667, 0.668, 0.0543], ["Si", 0.3331, 0.0004, 0.0543], ["Si", 0.1669, 0.1669, 0.0545], ["Si", 0.3333, 0.5002, 0.0545], ["Si", 0.4999, 0.8339, 0.0547], ["Si", 0.4997, 0.334, 0.0534], ["Si", 0.6662, 0.6669, 0.0531], ["Si", 0.8336, 0.0005, 0.0544], ["Si", 0.6664, 0.167, 0.0547], ["Si", 0.8326, 0.4995, 0.054], ["Si", 0.9995, 0.8333, 0.0541], ["Si", 0.0002, 0.3339, 0.0552], ["C", 0.1667, 0.5, 0.0681], ["C", 0.3333, 0.8333, 0.0681], ["C", 0.1667, 1.0, 0.0681], ["C", 0.3333, 0.3333, 0.0681], ["C", 0.5, 0.6667, 0.0681], ["C", 0.5, 0.1667, 0.0681], ["C", 0.6667, 0.5, 0.0681], ["C", 0.8333, 0.8333, 0.0681], ["C", 0.6667, 1.0, 0.0681], ["C", 0.8333, 0.3333, 0.0681], ["C", 0.0, 0.6667, 0.0681], ["C", 0.0, 0.1667, 0.0681], ["Si", 0.1667, 0.5, 0.1092], ["Si", 0.3333, 0.8333, 0.1092], ["Si", 0.1667, 1.0, 0.1092], ["Si", 0.3333, 0.3333, 0.1092], ["Si", 0.5, 0.6667, 0.1092], ["Si", 0.5, 0.1667, 0.1092], ["Si", 0.6667, 0.5, 0.1092], ["Si", 0.8333, 0.8333, 0.1092], ["Si", 0.6667, 1.0, 0.1092], ["Si", 0.8333, 0.3333, 0.1092], ["Si", 0.0, 0.6667, 0.1092], ["Si", 0.0, 0.1667, 0.1092], ["C", 0.1667, 0.6667, 0.1229], ["C", 0.3333, 0.0, 0.1229], ["C", 0.1667, 0.1667, 0.1229], ["C", 0.3333, 0.5, 0.1229], ["C", 0.5, 0.8333, 0.1229], ["C", 0.5, 0.3333, 0.1229], ["C", 0.6667, 0.6667, 0.1229], ["C", 0.8333, 0.0, 0.1229], ["C", 0.6667, 0.1667, 0.1229], ["C", 0.8333, 0.5, 0.1229], ["C", 0.0, 0.8333, 0.1229], ["C", 0.0, 0.3333, 0.1229], ["Si", 0.1667, 0.6667, 0.1638], ["Si", 0.3333, 0.0, 0.1638], ["Si", 0.1667, 0.1667, 0.1638], ["Si", 0.3333, 0.5, 0.1638], ["Si", 0.5, 0.8333, 0.1638], ["Si", 0.5, 0.3333, 0.1638], ["Si", 0.6667, 0.6667, 0.1638], ["Si", 0.8333, 0.0, 0.1638], ["Si", 0.6667, 0.1667, 0.1638], ["Si", 0.8333, 0.5, 0.1638], ["Si", 0.0, 0.8333, 0.1638], ["Si", 0.0, 0.3333, 0.1638], ["C", 1.0, 0.5, 0.1773], ["C", 0.1667, 0.8333, 0.1773], ["C", 0.0, 0.0, 0.1773], ["C", 0.1667, 0.3333, 0.1773], ["C", 0.3333, 0.6667, 0.1773], ["C", 0.3333, 0.1667, 0.1773], ["C", 0.5, 0.5, 0.1773], ["C", 0.6667, 0.8333, 0.1773], ["C", 0.5, 1.0, 0.1773], ["C", 0.6667, 0.3333, 0.1773], ["C", 0.8333, 0.6667, 0.1773], ["C", 0.8333, 0.1667, 0.1773], ["Si", 1.0, 0.5, 0.2184], ["Si", 0.1667, 0.8333, 0.2184], ["Si", 0.0, 0.0, 0.2184], ["Si", 0.1667, 0.3333, 0.2184], ["Si", 0.3333, 0.6667, 0.2184], ["Si", 0.3333, 0.1667, 0.2184], ["Si", 0.5, 0.5, 0.2184], ["Si", 0.6667, 0.8333, 0.2184], ["Si", 0.5, 1.0, 0.2184], ["Si", 0.6667, 0.3333, 0.2184], ["Si", 0.8333, 0.6667, 0.2184], ["Si", 0.8333, 0.1667, 0.2184], ["C", 0.1667, 0.6667, 0.2321], ["C", 0.3333, 0.0, 0.2321], ["C", 0.1667, 0.1667, 0.2321], ["C", 0.3333, 0.5, 0.2321], ["C", 0.5, 0.8333, 0.2321], ["C", 0.5, 0.3333, 0.2321], ["C", 0.6667, 0.6667, 0.2321], ["C", 0.8333, 0.0, 0.2321], ["C", 0.6667, 0.1667, 0.2321], ["C", 0.8333, 0.5, 0.2321], ["C", 0.0, 0.8333, 0.2321], ["C", 0.0, 0.3333, 0.2321], ["H", 0.1667, 0.6667, 0.2553], ["H", 0.3333, 0.0, 0.2553], ["H", 0.1667, 0.1667, 0.2553], ["H", 0.3333, 0.5, 0.2553], ["H", 0.5, 0.8333, 0.2553], ["H", 0.5, 0.3333, 0.2553], ["H", 0.6667, 0.6667, 0.2553], ["H", 0.8333, 0.0, 0.2553], ["H", 0.6667, 0.1667, 0.2553], ["H", 0.8333, 0.5, 0.2553], ["H", 0.0, 0.8333, 0.2553], ["H", 0.0, 0.3333, 0.2553], ["Al", 0.1096, 0.1621, 0.9435], ["Al", 0.8616, 0.7344, 0.7029], ["O", 0.1751, 0.0527, 0.7263], ["O", 0.4145, 0.9886, 0.7224], ["O", 0.3254, 0.3762, 0.8743], ["O", 0.7027, 0.8831, 0.8789], ["O", 0.8549, 0.3368, 0.9188], ["O", 0.452, 0.2171, 0.7944], ["O", 0.005, 0.224, 0.9214], ["O", 0.8037, 0.3593, 0.719], ["Al", 0.9422, 0.8718, 0.8154], ["Al", 0.7112, 0.213, 0.9422], ["O", 0.1956, 0.0486, 0.7807], ["Al", 0.3953, 0.58, 0.9407], ["O", 0.9739, 0.5894, 0.8404], ["O", 0.201, 0.1867, 0.673], ["Al", 0.4377, 0.8396, 0.8067], ["O", 0.3496, 0.6748, 0.9659], ["O", 0.6816, 0.3723, 0.63], ["O", 0.3144, 0.1762, 0.8458], ["O", 0.7833, 0.1511, 0.8595], ["Al", 0.0234, 0.9811, 0.7548], ["O", 0.6698, 0.0629, 0.9187], ["O", 0.2, 0.4702, 0.7655], ["O", 0.6784, 0.8449, 0.6289], ["O", 0.5853, 0.3739, 0.6824], ["O", 0.6374, 0.5799, 0.8824], ["Al", 0.8286, 0.0158, 0.7108], ["O", 0.8911, 0.903, 0.724], ["O", 0.6643, 0.8798, 0.9658], ["O", 0.3079, 0.0065, 0.6747], ["Al", 0.1419, 0.1956, 0.7075], ["O", 0.3684, 0.49, 0.677], ["O", 0.0211, 0.1427, 0.7636], ["Sn", 0.8652, 0.4572, 0.8089], ["O", 0.8547, 0.659, 0.9643], ["O", 0.8256, 0.6824, 0.6292], ["Al", 0.9967, 0.3545, 0.9454], ["O", 0.1806, 0.3425, 0.6291], ["O", 0.3779, 0.8465, 0.9221], ["O", 0.4006, 0.1137, 0.9035], ["O", 0.3138, 0.1663, 0.6291], ["Al", 0.2961, 0.0647, 0.8142], ["O", 0.8653, 0.8012, 0.9146], ["O", 0.5205, 0.2634, 0.7308], ["O", 0.8566, 0.5813, 0.6771], ["O", 0.3223, 0.6768, 0.6291], ["Al", 0.9563, 0.2074, 0.8367], ["O", 0.9964, 0.8541, 0.6721], ["O", 0.9048, 0.0164, 0.8276], ["Al", 0.015, 0.686, 0.6548], ["O", 0.655, 0.3112, 0.9635], ["O", 0.5046, 0.0139, 0.9646], ["O", 0.491, 0.9706, 0.6317], ["Al", 0.364, 0.4956, 0.7463], ["O", 0.4915, 0.48, 0.8254], ["O", 0.1458, 0.3222, 0.9656], ["Sn", 0.3325, 0.9969, 0.9389], ["O", 0.1086, 0.903, 0.8298], ["Al", 0.5635, 0.4101, 0.7975], ["Al", 0.3299, 0.2077, 0.8844], ["Al", 0.5072, 0.6579, 0.6851], ["O", 0.232, 0.5128, 0.9168], ["O", 0.6829, 0.4168, 0.831], ["Al", 0.6937, 0.7403, 0.901], ["O", 0.1792, 0.7292, 0.6767], ["O", 0.2535, 0.6852, 0.8058], ["O", 0.4694, 0.6526, 0.7244], ["Al", 0.6872, 0.5108, 0.6544], ["Sn", 0.8822, 0.3148, 0.684], ["O", 0.6907, 0.687, 0.6761], ["Al", 0.6628, 0.9934, 0.6536], ["Sn", 0.3481, 0.2118, 0.7556], ["O", 0.0015, 0.5457, 0.6304], ["O", 0.4654, 0.4936, 0.9625], ["O", 0.5387, 0.7218, 0.9214], ["O", 0.9765, 0.1979, 0.7065], ["O", 0.9976, 0.9911, 0.6292], ["O", 0.035, 0.3003, 0.8704], ["Al", 0.6584, 0.5578, 0.847], ["Al", 0.3166, 0.3537, 0.6521], ["O", 0.9307, 0.3062, 0.8055], ["O", 0.2088, 0.1989, 0.9116], ["Al", 0.733, 0.8796, 0.8421], ["Al", 0.1809, 0.6265, 0.7703], ["Al", 0.3171, 0.3463, 0.8367], ["O", 0.1573, 0.8453, 0.6297], ["O", 0.802, 0.1405, 0.6304], ["Al", 0.3437, 0.8078, 0.6544], ["O", 0.7939, 0.9676, 0.6739], ["O", 0.0052, 0.0129, 0.9648], ["Al", 0.9501, 0.7252, 0.9321], ["O", 0.5764, 0.8759, 0.8307], ["O", 0.257, 0.7355, 0.7394], ["Sn", 0.4877, 0.8498, 0.7339], ["O", 0.5013, 0.4794, 0.6309], ["O", 0.7401, 0.4949, 0.7802], ["O", 0.4528, 0.4318, 0.7695], ["O", 0.2729, 0.7257, 0.8694], ["Al", 0.1654, 0.0236, 0.6528], ["O", 0.0206, 0.501, 0.9659], ["O", 0.077, 0.7002, 0.9144], ["O", 0.6635, 0.1356, 0.6769], ["Al", 0.5563, 0.8875, 0.9374], ["Al", 0.0765, 0.2991, 0.7833], ["Sn", 0.2028, 0.8591, 0.7117], ["Al", 0.2264, 0.6873, 0.9057], ["Al", 0.6835, 0.4243, 0.7171], ["O", 0.9249, 0.8205, 0.7784], ["Al", 0.8301, 0.8492, 0.6516], ["O", 0.6844, 0.0021, 0.7292], ["O", 0.0074, 0.7473, 0.728], ["O", 0.1525, 0.2921, 0.8181], ["Sn", 0.5007, 0.1559, 0.6919], ["Sn", 0.1704, 0.7549, 0.8377], ["O", 0.7462, 0.5995, 0.73], ["Al", 0.1744, 0.3433, 0.8958], ["O", 0.3651, 0.9456, 0.8216], ["O", 0.7732, 0.7404, 0.8321], ["O", 0.002, 0.5892, 0.7756], ["O", 0.4913, 0.8205, 0.6767], ["Al", 0.8817, 0.6504, 0.759], ["O", 0.2788, 0.3257, 0.7291], ["O", 0.8416, 0.2027, 0.9666], ["O", 0.4941, 0.8127, 0.7746], ["Al", 0.8702, 0.2147, 0.8939], ["O", 0.1655, 0.852, 0.9637], ["O", 0.3078, 0.1499, 0.9633], ["Sn", 0.563, 0.986, 0.8702]]}, "structure_after_r2scan": {"lattice_angstrom": [[9.228, 5.328, 0.0], [-9.228, 5.328, 0.0], [0.0, 0.0, 46.118]], "sites_fractional": [["Si", 0.0016, 0.5084, 0.5961], ["Si", 0.1671, 0.8341, 0.5933], ["Si", 0.0029, 0.0017, 0.5936], ["Si", 0.1698, 0.3355, 0.5952], ["Si", 0.3324, 0.6664, 0.5944], ["Si", 0.3345, 0.1679, 0.5933], ["Si", 0.5016, 0.4971, 0.5946], ["Si", 0.6682, 0.8345, 0.5931], ["Si", 0.5004, 0.9949, 0.5952], ["Si", 0.6707, 0.3389, 0.595], ["Si", 0.8337, 0.6684, 0.5928], ["Si", 0.8385, 0.1719, 0.5959], ["C", 0.1675, 0.6687, 0.5803], ["C", 0.336, 0.0002, 0.5813], ["C", 0.1672, 0.1678, 0.5802], ["C", 0.3363, 0.5012, 0.5812], ["C", 0.5014, 0.8324, 0.5802], ["C", 0.5015, 0.3328, 0.5802], ["C", 0.6663, 0.6665, 0.5807], ["C", 0.8361, 0.0037, 0.5811], ["C", 0.6678, 0.1669, 0.5829], ["C", 0.8357, 0.5033, 0.5801], ["C", 0.001, 0.8344, 0.5801], ["C", 0.0024, 0.3387, 0.5827], ["Si", 0.1662, 0.6666, 0.5397], ["Si", 0.3341, 0.9998, 0.5399], ["Si", 0.1664, 0.1669, 0.5396], ["Si", 0.334, 0.5001, 0.5401], ["Si", 0.5001, 0.833, 0.5396], ["Si", 0.5002, 0.3332, 0.5397], ["Si", 0.6658, 0.6659, 0.5396], ["Si", 0.8341, 0.0014, 0.5398], ["Si", 0.6667, 0.1665, 0.5406], ["Si", 0.8341, 0.5007, 0.5397], ["Si", 0.0002, 0.8331, 0.5393], ["Si", 0.0003, 0.3345, 0.5406], ["C", 0.1667, 0.5, 0.5261], ["C", 0.3333, 0.8333, 0.5261], ["C", 0.1667, 1.0, 0.5261], ["C", 0.3333, 0.3333, 0.5261], ["C", 0.5, 0.6667, 0.5261], ["C", 0.5, 0.1667, 0.5261], ["C", 0.6667, 0.5, 0.5261], ["C", 0.8333, 0.8333, 0.5261], ["C", 0.6667, 1.0, 0.5261], ["C", 0.8333, 0.3333, 0.5261], ["C", 0.0, 0.6667, 0.5261], ["C", 0.0, 0.1667, 0.5261], ["Si", 0.1667, 0.5, 0.485], ["Si", 0.3333, 0.8333, 0.485], ["Si", 0.1667, 1.0, 0.485], ["Si", 0.3333, 0.3333, 0.485], ["Si", 0.5, 0.6667, 0.485], ["Si", 0.5, 0.1667, 0.485], ["Si", 0.6667, 0.5, 0.485], ["Si", 0.8333, 0.8333, 0.485], ["Si", 0.6667, 1.0, 0.485], ["Si", 0.8333, 0.3333, 0.485], ["Si", 0.0, 0.6667, 0.485], ["Si", 0.0, 0.1667, 0.485], ["C", 0.1667, 0.6667, 0.4714], ["C", 0.3333, 0.0, 0.4714], ["C", 0.1667, 0.1667, 0.4714], ["C", 0.3333, 0.5, 0.4714], ["C", 0.5, 0.8333, 0.4714], ["C", 0.5, 0.3333, 0.4714], ["C", 0.6667, 0.6667, 0.4714], ["C", 0.8333, 0.0, 0.4714], ["C", 0.6667, 0.1667, 0.4714], ["C", 0.8333, 0.5, 0.4714], ["C", 0.0, 0.8333, 0.4714], ["C", 0.0, 0.3333, 0.4714], ["Si", 0.1667, 0.6667, 0.4304], ["Si", 0.3333, 0.0, 0.4304], ["Si", 0.1667, 0.1667, 0.4304], ["Si", 0.3333, 0.5, 0.4304], ["Si", 0.5, 0.8333, 0.4304], ["Si", 0.5, 0.3333, 0.4304], ["Si", 0.6667, 0.6667, 0.4304], ["Si", 0.8333, 0.0, 0.4304], ["Si", 0.6667, 0.1667, 0.4304], ["Si", 0.8333, 0.5, 0.4304], ["Si", 0.0, 0.8333, 0.4304], ["Si", 0.0, 0.3333, 0.4304], ["C", 1.0, 0.5, 0.4169], ["C", 0.1667, 0.8333, 0.4169], ["C", 0.0, 0.0, 0.4169], ["C", 0.1667, 0.3333, 0.4169], ["C", 0.3333, 0.6667, 0.4169], ["C", 0.3333, 0.1667, 0.4169], ["C", 0.5, 0.5, 0.4169], ["C", 0.6667, 0.8333, 0.4169], ["C", 0.5, 1.0, 0.4169], ["C", 0.6667, 0.3333, 0.4169], ["C", 0.8333, 0.6667, 0.4169], ["C", 0.8333, 0.1667, 0.4169], ["Si", 1.0, 0.5, 0.3758], ["Si", 0.1667, 0.8333, 0.3758], ["Si", 0.0, 0.0, 0.3758], ["Si", 0.1667, 0.3333, 0.3758], ["Si", 0.3333, 0.6667, 0.3758], ["Si", 0.3333, 0.1667, 0.3758], ["Si", 0.5, 0.5, 0.3758], ["Si", 0.6667, 0.8333, 0.3758], ["Si", 0.5, 1.0, 0.3758], ["Si", 0.6667, 0.3333, 0.3758], ["Si", 0.8333, 0.6667, 0.3758], ["Si", 0.8333, 0.1667, 0.3758], ["C", 0.1667, 0.6667, 0.3622], ["C", 0.3333, 0.0, 0.3622], ["C", 0.1667, 0.1667, 0.3622], ["C", 0.3333, 0.5, 0.3622], ["C", 0.5, 0.8333, 0.3622], ["C", 0.5, 0.3333, 0.3622], ["C", 0.6667, 0.6667, 0.3622], ["C", 0.8333, 0.0, 0.3622], ["C", 0.6667, 0.1667, 0.3622], ["C", 0.8333, 0.5, 0.3622], ["C", 0.0, 0.8333, 0.3622], ["C", 0.0, 0.3333, 0.3622], ["H", 0.1667, 0.6667, 0.339], ["H", 0.3333, 0.0, 0.339], ["H", 0.1667, 0.1667, 0.339], ["H", 0.3333, 0.5, 0.339], ["H", 0.5, 0.8333, 0.339], ["H", 0.5, 0.3333, 0.339], ["H", 0.6667, 0.6667, 0.339], ["H", 0.8333, 0.0, 0.339], ["H", 0.6667, 0.1667, 0.339], ["H", 0.8333, 0.5, 0.339], ["H", 0.0, 0.8333, 0.339], ["H", 0.0, 0.3333, 0.339], ["Si", 0.9995, 0.4969, 0.9994], ["Si", 0.1603, 0.8317, 0.999], ["Si", 0.9966, 0.9985, 0.9997], ["Si", 0.1625, 0.3311, 0.0014], ["Si", 0.3362, 0.6672, 0.0003], ["Si", 0.3281, 0.1642, 0.9995], ["Si", 0.4938, 0.4961, 0.9976], ["Si", 0.6674, 0.8368, 0.0003], ["Si", 0.4993, 0.9993, 0.0024], ["Si", 0.6622, 0.3265, 0.9983], ["Si", 0.834, 0.6609, 0.9984], ["Si", 0.8309, 0.1649, 0.0022], ["C", 0.1664, 0.6675, 0.0121], ["C", 0.3297, 0.9981, 0.0127], ["C", 0.1651, 0.1655, 0.0139], ["C", 0.3304, 0.4982, 0.0135], ["C", 0.4985, 0.833, 0.0147], ["C", 0.4971, 0.3312, 0.0118], ["C", 0.6648, 0.664, 0.0112], ["C", 0.8336, 0.9999, 0.0144], ["C", 0.6642, 0.1643, 0.0147], ["C", 0.8302, 0.4937, 0.0128], ["C", 0.9968, 0.8316, 0.0131], ["C", 0.9983, 0.3317, 0.0147], ["Si", 0.1664, 0.667, 0.054], ["Si", 0.3322, 0.9995, 0.0545], ["Si", 0.1666, 0.1666, 0.0547], ["Si", 0.333, 0.4997, 0.0545], ["Si", 0.4998, 0.8332, 0.0551], ["Si", 0.4996, 0.3334, 0.0537], ["Si", 0.6663, 0.6657, 0.0534], ["Si", 0.8337, 0.9999, 0.0549], ["Si", 0.6665, 0.1666, 0.0551], ["Si", 0.8323, 0.4983, 0.0539], ["Si", 0.9992, 0.8328, 0.0542], ["Si", 0.9997, 0.3331, 0.0551], ["C", 0.1667, 0.5, 0.0681], ["C", 0.3333, 0.8333, 0.0681], ["C", 0.1667, 1.0, 0.0681], ["C", 0.3333, 0.3333, 0.0681], ["C", 0.5, 0.6667, 0.0681], ["C", 0.5, 0.1667, 0.0681], ["C", 0.6667, 0.5, 0.0681], ["C", 0.8333, 0.8333, 0.0681], ["C", 0.6667, 1.0, 0.0681], ["C", 0.8333, 0.3333, 0.0681], ["C", 0.0, 0.6667, 0.0681], ["C", 0.0, 0.1667, 0.0681], ["Si", 0.1667, 0.5, 0.1092], ["Si", 0.3333, 0.8333, 0.1092], ["Si", 0.1667, 1.0, 0.1092], ["Si", 0.3333, 0.3333, 0.1092], ["Si", 0.5, 0.6667, 0.1092], ["Si", 0.5, 0.1667, 0.1092], ["Si", 0.6667, 0.5, 0.1092], ["Si", 0.8333, 0.8333, 0.1092], ["Si", 0.6667, 1.0, 0.1092], ["Si", 0.8333, 0.3333, 0.1092], ["Si", 0.0, 0.6667, 0.1092], ["Si", 0.0, 0.1667, 0.1092], ["C", 0.1667, 0.6667, 0.1229], ["C", 0.3333, 0.0, 0.1229], ["C", 0.1667, 0.1667, 0.1229], ["C", 0.3333, 0.5, 0.1229], ["C", 0.5, 0.8333, 0.1229], ["C", 0.5, 0.3333, 0.1229], ["C", 0.6667, 0.6667, 0.1229], ["C", 0.8333, 0.0, 0.1229], ["C", 0.6667, 0.1667, 0.1229], ["C", 0.8333, 0.5, 0.1229], ["C", 0.0, 0.8333, 0.1229], ["C", 0.0, 0.3333, 0.1229], ["Si", 0.1667, 0.6667, 0.1638], ["Si", 0.3333, 0.0, 0.1638], ["Si", 0.1667, 0.1667, 0.1638], ["Si", 0.3333, 0.5, 0.1638], ["Si", 0.5, 0.8333, 0.1638], ["Si", 0.5, 0.3333, 0.1638], ["Si", 0.6667, 0.6667, 0.1638], ["Si", 0.8333, 0.0, 0.1638], ["Si", 0.6667, 0.1667, 0.1638], ["Si", 0.8333, 0.5, 0.1638], ["Si", 0.0, 0.8333, 0.1638], ["Si", 0.0, 0.3333, 0.1638], ["C", 1.0, 0.5, 0.1773], ["C", 0.1667, 0.8333, 0.1773], ["C", 0.0, 0.0, 0.1773], ["C", 0.1667, 0.3333, 0.1773], ["C", 0.3333, 0.6667, 0.1773], ["C", 0.3333, 0.1667, 0.1773], ["C", 0.5, 0.5, 0.1773], ["C", 0.6667, 0.8333, 0.1773], ["C", 0.5, 1.0, 0.1773], ["C", 0.6667, 0.3333, 0.1773], ["C", 0.8333, 0.6667, 0.1773], ["C", 0.8333, 0.1667, 0.1773], ["Si", 1.0, 0.5, 0.2184], ["Si", 0.1667, 0.8333, 0.2184], ["Si", 0.0, 0.0, 0.2184], ["Si", 0.1667, 0.3333, 0.2184], ["Si", 0.3333, 0.6667, 0.2184], ["Si", 0.3333, 0.1667, 0.2184], ["Si", 0.5, 0.5, 0.2184], ["Si", 0.6667, 0.8333, 0.2184], ["Si", 0.5, 1.0, 0.2184], ["Si", 0.6667, 0.3333, 0.2184], ["Si", 0.8333, 0.6667, 0.2184], ["Si", 0.8333, 0.1667, 0.2184], ["C", 0.1667, 0.6667, 0.2321], ["C", 0.3333, 0.0, 0.2321], ["C", 0.1667, 0.1667, 0.2321], ["C", 0.3333, 0.5, 0.2321], ["C", 0.5, 0.8333, 0.2321], ["C", 0.5, 0.3333, 0.2321], ["C", 0.6667, 0.6667, 0.2321], ["C", 0.8333, 0.0, 0.2321], ["C", 0.6667, 0.1667, 0.2321], ["C", 0.8333, 0.5, 0.2321], ["C", 0.0, 0.8333, 0.2321], ["C", 0.0, 0.3333, 0.2321], ["H", 0.1667, 0.6667, 0.2553], ["H", 0.3333, 0.0, 0.2553], ["H", 0.1667, 0.1667, 0.2553], ["H", 0.3333, 0.5, 0.2553], ["H", 0.5, 0.8333, 0.2553], ["H", 0.5, 0.3333, 0.2553], ["H", 0.6667, 0.6667, 0.2553], ["H", 0.8333, 0.0, 0.2553], ["H", 0.6667, 0.1667, 0.2553], ["H", 0.8333, 0.5, 0.2553], ["H", 0.0, 0.8333, 0.2553], ["H", 0.0, 0.3333, 0.2553], ["Al", 0.1339, 0.1604, 0.9462], ["Al", 0.8737, 0.7303, 0.7031], ["O", 0.1954, 0.0433, 0.725], ["O", 0.4303, 0.9871, 0.7218], ["O", 0.3195, 0.3606, 0.8726], ["O", 0.7211, 0.8685, 0.8811], ["O", 0.8312, 0.3061, 0.9192], ["O", 0.4902, 0.2183, 0.7943], ["O", 0.01, 0.2283, 0.919], ["O", 0.8495, 0.3513, 0.7033], ["Al", 0.9649, 0.8646, 0.8157], ["Al", 0.6912, 0.1824, 0.9432], ["O", 0.2341, 0.0516, 0.7792], ["Al", 0.397, 0.5646, 0.9402], ["O", 0.033, 0.5788, 0.8417], ["O", 0.2174, 0.1759, 0.673], ["Al", 0.4756, 0.8512, 0.8072], ["O", 0.3685, 0.6782, 0.965], ["O", 0.6861, 0.3663, 0.6293], ["O", 0.3377, 0.1723, 0.8454], ["O", 0.7363, 0.1211, 0.8656], ["Al", 0.0514, 0.974, 0.7539], ["O", 0.6353, 0.0195, 0.9197], ["O", 0.2304, 0.4685, 0.7647], ["O", 0.6825, 0.8432, 0.629], ["O", 0.5912, 0.3646, 0.6798], ["O", 0.6458, 0.5692, 0.8836], ["Al", 0.8461, 0.0067, 0.7107], ["O", 0.9047, 0.8941, 0.7245], ["O", 0.667, 0.8663, 0.9664], ["O", 0.321, 0.9921, 0.6729], ["Al", 0.1661, 0.1889, 0.7075], ["O", 0.3738, 0.4732, 0.6783], ["O", 0.0447, 0.1362, 0.761], ["Sn", 0.9009, 0.4586, 0.8103], ["O", 0.8578, 0.6509, 0.9644], ["O", 0.8277, 0.6768, 0.6293], ["Al", 0.979, 0.3303, 0.9463], ["O", 0.1827, 0.3356, 0.6299], ["O", 0.3703, 0.8338, 0.9241], ["O", 0.3988, 0.0971, 0.9028], ["O", 0.3215, 0.1656, 0.6287], ["Al", 0.3304, 0.0692, 0.8133], ["O", 0.8832, 0.789, 0.9149], ["O", 0.5674, 0.264, 0.7286], ["O", 0.8516, 0.5732, 0.6773], ["O", 0.3237, 0.673, 0.629], ["Al", 0.0034, 0.2058, 0.8322], ["O", 0.9994, 0.8434, 0.672], ["O", 0.9242, 0.0103, 0.8285], ["Al", 0.0137, 0.6756, 0.6545], ["O", 0.6461, 0.2938, 0.9635], ["O", 0.5022, 0.0045, 0.9653], ["O", 0.4932, 0.9612, 0.6311], ["Al", 0.3935, 0.4886, 0.7454], ["O", 0.5216, 0.4728, 0.8261], ["O", 0.1455, 0.3174, 0.9649], ["Sn", 0.3325, 0.9913, 0.9399], ["O", 0.1343, 0.8974, 0.8288], ["Al", 0.5955, 0.4112, 0.7973], ["Al", 0.3325, 0.1971, 0.8844], ["Al", 0.5083, 0.6456, 0.6851], ["O", 0.2455, 0.5107, 0.9137], ["O", 0.7256, 0.422, 0.8335], ["Al", 0.7068, 0.7248, 0.9045], ["O", 0.1769, 0.7173, 0.677], ["O", 0.2945, 0.6936, 0.8048], ["O", 0.4899, 0.6521, 0.7251], ["Al", 0.6813, 0.5041, 0.651], ["Sn", 0.877, 0.242, 0.673], ["O", 0.6954, 0.6879, 0.6768], ["Al", 0.6363, 0.9497, 0.6545], ["Sn", 0.394, 0.2107, 0.7538], ["O", 0.0005, 0.534, 0.6311], ["O", 0.4653, 0.4818, 0.9624], ["O", 0.5406, 0.7106, 0.921], ["O", 0.9962, 0.1875, 0.702], ["O", 0.0038, 0.9858, 0.6296], ["O", 0.026, 0.2786, 0.8672], ["Al", 0.6846, 0.5514, 0.849], ["Al", 0.3241, 0.3435, 0.651], ["O", 0.9608, 0.3007, 0.804], ["O", 0.2117, 0.1914, 0.9114], ["Al", 0.7543, 0.8714, 0.844], ["Al", 0.2102, 0.6241, 0.7704], ["Al", 0.3448, 0.342, 0.836], ["O", 0.165, 0.8398, 0.63], ["O", 0.8375, 0.164, 0.6322], ["Al", 0.3344, 0.806, 0.6524], ["O", 0.8009, 0.9698, 0.6732], ["O", 0.0039, 0.0119, 0.9647], ["Al", 0.9712, 0.7196, 0.9344], ["O", 0.5865, 0.8578, 0.8358], ["O", 0.2846, 0.7363, 0.7403], ["Sn", 0.5107, 0.8541, 0.7344], ["O", 0.508, 0.4789, 0.6307], ["O", 0.7742, 0.4999, 0.7825], ["O", 0.4846, 0.4297, 0.7691], ["O", 0.3341, 0.769, 0.8717], ["Al", 0.1747, 0.015, 0.6511], ["O", 0.0147, 0.4868, 0.9646], ["O", 0.0777, 0.679, 0.9117], ["O", 0.6565, 0.109, 0.6738], ["Al", 0.5327, 0.854, 0.9434], ["Al", 0.1061, 0.2948, 0.7801], ["Sn", 0.2206, 0.8528, 0.7112], ["Al", 0.2349, 0.6785, 0.9061], ["Al", 0.7405, 0.4338, 0.706], ["O", 0.9529, 0.8182, 0.7787], ["Al", 0.8374, 0.844, 0.6509], ["O", 0.704, 0.0073, 0.7265], ["O", 0.0288, 0.7474, 0.7286], ["O", 0.1831, 0.2846, 0.8153], ["Sn", 0.5102, 0.1513, 0.69], ["Sn", 0.2113, 0.7631, 0.8372], ["O", 0.7745, 0.5801, 0.7294], ["Al", 0.1699, 0.3294, 0.8951], ["O", 0.3987, 0.9519, 0.8227], ["O", 0.7988, 0.7358, 0.8337], ["O", 0.0313, 0.5848, 0.7761], ["O", 0.4867, 0.8049, 0.6763], ["Al", 0.9066, 0.6438, 0.7589], ["O", 0.3062, 0.3153, 0.7295], ["O", 0.8307, 0.1819, 0.9664], ["O", 0.5514, 0.8568, 0.7753], ["Al", 0.8694, 0.2131, 0.8921], ["O", 0.1552, 0.8409, 0.9618], ["O", 0.2996, 0.1441, 0.9629], ["Sn", 0.5679, 0.9331, 0.8784]]}, "definitions": "The barrier for holes is the channel's valence edge less the insulator's, and that for electrons is the insulator's conduction edge less the channel's. By our own rule, the glass's valence edge passes over one filled level for every 20 anions, which in oxides usually puts it 0.2 to 0.7 eV under the highest, and with nitrogen can put it further. Its conduction edge passes over up to as many empty levels that are spread over fewer than ten atoms.", "run_times": ["r²SCAN and HSE06 on the channel's crystal (8 atoms): 8 s on 16 vCPUs (Intel Xeon).", "melt, quench and vibrations of the glass with PET-MAD, 6 runs (117 atoms): 1,785 to 2,084 s each on 4 vCPUs (AMD EPYC, Intel Xeon).", "r²SCAN relaxation of the glass in the DFT code, 6 runs (117 atoms): 78 to 272 s each on 16 vCPUs (AMD EPYC).", "levels of the glass in the DFT code, once with HSE06 and twice with dielectric-dependent PBE0, 6 runs (117 atoms): 164 to 583 s each on 16 vCPUs (AMD EPYC, Intel Xeon).", "melt and quench of the insulator on the channel with PET-MAD, 10 runs (297 atoms): 1,209 to 7,583 s each on 16 vCPUs (AMD EPYC).", "r²SCAN relaxation of the stack in the DFT code, 10 runs (393 atoms): 218 to 491 s each on 16 vCPUs (AMD EPYC, Intel Xeon)."]}